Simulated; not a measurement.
{"formula": "BaY2ZnO5", "space_group": "Pnma", "property": "band gap", "method": {"name": "HSE06, without phonons or spin–orbit coupling, but for the values that name the coupling", "program": "dft"}, "structure": {"cell": {"a": 12.328, "b": 5.71, "c": 7.073}, "sites": [["Ba", "4c", 0.1004, 0.25, 0.0769], ["Y", "4c", 0.2079, 0.25, 0.6198], ["Y", "4c", 0.4255, 0.25, 0.8994], ["Zn", "4c", 0.3497, 0.25, 0.3087], ["O", "4c", 0.3993, 0.25, 0.5738], ["O", "8d", 0.0657, 0.5029, 0.6659], ["O", "8d", 0.2249, 0.4984, 0.358]], "relaxed_in": "r²SCAN", "starting_structure": "a measured one from the Crystallography Open Database"}, "values": {"band_gap_eV": 4.71, "gap_type": "direct", "valence_top_at": "Γ", "conduction_bottom_at": "Γ", "least_direct_gap_eV": 4.71, "band_gap_with_spin_orbit_eV": 4.71}, "ground_state": {"method": "r²SCAN", "program": "dft", "energy_above_hull_meV_per_atom": 1, "band_gap_eV": 3.67, "magnetic_order": "none"}, "notes_on_the_results": {"notes": ["Spin–orbit coupling doesn't change the gap in r²SCAN on this structure, and so is taken not to change HSE06's."], "on_the_method": {"known_error": "In our tests on crystals other than halides to which it gave 4 to 6 eV, HSE06 missed 14 measured band gaps by 0.4 eV on average, nearly always too narrow, and 28 edges of absorption by as much, either way."}}, "run_times": {"this_property": ["HSE06 single point with band energies (36 atoms, 18 k-points, bands at 3 k-points): 49 s on 16 vCPUs (AMD EPYC).", "r²SCAN+SOC single point with band energies (36 atoms, 24 k-points, with a search for the band edges over many further k-points): 51 s on 16 vCPUs (AMD EPYC).", "Together these used 27 vCPU-minutes.", "Of these, the runs added for a study of the band edges with spin–orbit coupling (methods run: r²SCAN+SOC) used 14 vCPU-minutes.", "A calculation may also rest on runs that weren't added for it."]}}